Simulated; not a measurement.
{"property": "binding energies and charge levels of a defect pair", "host": "orthorhombic Si₂N₂O", "formula": "Si2N2O", "space_group": "Cmc2_1", "defect": "an interstitial H next to an interstitial H", "symbol": "H_i–H_i", "method": "The defects' values and the gaps are calculated by DFT, and not measured. The main ones are the hybrid HSE06's, with PBE0's and r²SCAN's beside them where those were obtained. The program is the DFT code, a plane-wave PAW code, at 420 eV, with one mean-value k-point in each supercell. In every functional the cell is held at r²SCAN's lattice, and the host's sites and the distances between them are r²SCAN's. At each charge r²SCAN relaxed many starts in the small cell (sites, bonds made or broken, spins and random moves), and the best of those in the main cell. HSE06 then relaxed the best few at the charges that might be stable, with further starts where a carrier might settle on one atom. PBE0, whose gap is wider, relaxed HSE06's lowest states again. Charged cells have Kumagai and Oba's correction (Phys. Rev. B 89, 195205), by our own code, with the static permittivity. Band edges are the perfect crystal's in the same functional, a hybrid's from a coarse mesh plus r²SCAN's change to a fine one, and they aren't shifted to the measured gap. As a check of the size, r²SCAN's lowest structures were relaxed again in the large cell. There is no spin–orbit coupling, dispersion term or vibrational energy. Each run's spin is collinear and fixed. Open shells with no net spin were tried only on dangling bonds in a covalent crystal, or where some moments had turned over by themselves. Holes on separate anions were mostly tried only with parallel spins, so their net spin is undecided.", "known_error": "Against 60 measured levels of pairs, most of them in Si and none a deep one in an oxide, this method's HSE06 missed by 0.09 eV on average and by at most 0.42, so close levels or spins may be in the wrong order, and 14 of the 60 came out metastable or at or beyond a band's edge. Against 18 measured binding energies HSE06 missed by 0.21 eV on average and by at most 0.74, nearly always binding too strongly. Other functionals' values weren't checked against measurements. Levels in wide-gap oxides and nitrides are probably less sure, since they move with the share of exact exchange. The large cell moved about 95% of r²SCAN's levels and bindings by 0.09 eV or less, though it tends to move a layered host's further. Searching 61 defects again, with three times the random moves, found a lower state in HSE06 for 5 of them, by 0.2 to 0.5 eV, and at 7 of 183 stable charges.", "definitions": "The two parts are nearest neighbours of their kinds of site, and an interstitial lies beside its partner or on an atom beside it. A binding energy is the separate parts' energy less the pair's, so it's positive where they attract. At a fixed charge the parts share it in the cheapest way that their counted states allow, which may leave a hole (h⁺) or an electron (e⁻) to the crystal. At a given Fermi level each has its own stable charge, and electrons come and go at that level. A neutral defect is the lowest of its neutral state and its charged ones with their carriers given to the crystal, at the band's edge or self-trapped. Each charge has the lowest sites, shape and spin that were found for it, so a level may join states on unlike sites. Levels are thermodynamic. Stable charges, structures and unlabelled values are HSE06's. A level at or just beyond an edge is of a localised state, and may lie inside the real gap, above all where HSE06's is too narrow. Another functional's values are for the same charges, from its own valence band, and may lie outside its own gap. They're left out where no such state was obtained in it, or its lowest isn't counted. A state isn't counted if a carrier has over 30% of its weight spread on the far half of the atoms, so shallow, hydrogen-like levels are missing, and such a donor or acceptor shows as charged across the gap. Nor is one in which the host breaks down at an extreme charge, by joining its anions with more holes than the parts bring or by further atoms leaving their sites, though most that have a milder charge's shape do count, as do most pairs with v_O at +2. Such states weren't searched in full. A state's energy is its cell's less the perfect cell's, with its electrons exchanged at the valence band's top and no reservoir for its atoms. Its nearest atoms are in Å from its middle. An atom's moment is the spin in its share of the cell, which can be a neighbour's dangling bond's. A small v is a vacancy.", "notes_with_values_in_HSE06_unless_they_name_another_method": ["Some of these results are doubtful; see the notes after them."], "band_gap_eV": {"HSE06": 6.61, "PBE0": 7.36, "r2SCAN": 5.61}, "binding_energies": {"at_fixed_charge": [{"reaction": "H_i(+1) + H_i(+1) → H_i–H_i(+2)", "binding_eV": {"HSE06": -0.83, "PBE0": -0.83, "r2SCAN": -0.84, "r2SCAN_in_the_large_cell": -0.84}}, {"reaction": "H_i(-1) + H_i(+1) → H_i–H_i(0)", "binding_eV": {"HSE06": 3.29, "PBE0": 3.3, "r2SCAN": 3.34, "r2SCAN_in_the_large_cell": 3.35}}, {"reaction": "H_i(-1) + H_i(-1) → H_i–H_i(-2)", "binding_eV": {"HSE06": -0.12, "PBE0": -0.13, "r2SCAN": -0.13, "r2SCAN_in_the_large_cell": -0.13}}], "by_fermi_level_in_HSE06": [{"fermi_level": "the valence band's top", "reaction": "H_i(+1) + H_i(+1) → H_i–H_i(+2)", "binding_eV": {"HSE06": -0.83}}, {"fermi_level": "mid-gap", "reaction": "H_i(+1) + H_i(+1) + 2 e⁻ → H_i–H_i(0)", "binding_eV": {"HSE06": 2.25}}, {"fermi_level": "the conduction band's bottom", "reaction": "H_i(-1) + H_i(-1) → H_i–H_i(-2)", "binding_eV": {"HSE06": -0.12}}], "between_neutral_defects_in_HSE06": {"binding_eV": {"HSE06": 4.47}, "with_their_carriers_in_the_crystal": []}}, "stable_charges_in_HSE06": [2, 0, -2], "charge_transition_levels": [{"transition": "(+2/0)", "above_valence_band_eV": {"HSE06": 1.76, "PBE0": 2.15, "r2SCAN": 1.02, "r2SCAN_in_the_large_cell": 1.01}, "below_conduction_band_in_HSE06_eV": 4.84}, {"transition": "(0/-2)", "above_valence_band_eV": {"HSE06": 5.53, "PBE0": 5.92, "r2SCAN": 4.84, "r2SCAN_in_the_large_cell": 4.84}, "below_conduction_band_in_HSE06_eV": 1.08}], "levels_of_metastable_charges_between": [{"transition": "(+2/+1)", "above_valence_band_eV": {"HSE06": 3.55, "r2SCAN": 2.7}, "below_conduction_band_in_HSE06_eV": 3.05}, {"transition": "(-1/-2)", "above_valence_band_eV": {"HSE06": 3.23, "r2SCAN": 3.61}, "below_conduction_band_in_HSE06_eV": 3.37}], "parts_alone": {"H_i": {"stable_charges_in_HSE06": [1, -1], "charge_transition_levels": [{"transition": "(+1/-1)", "above_valence_band_eV": {"HSE06": 3.82, "PBE0": 4.21, "r2SCAN": 3.11, "r2SCAN_in_the_large_cell": 3.1}, "below_conduction_band_in_HSE06_eV": 2.78}], "levels_of_metastable_charges_between": [{"transition": "(+1/0)", "above_valence_band_eV": {"HSE06": 4.41, "r2SCAN": 3.59}, "below_conduction_band_in_HSE06_eV": 2.19}, {"transition": "(0/-1)", "above_valence_band_eV": {"HSE06": 3.23, "r2SCAN": 2.62}, "below_conduction_band_in_HSE06_eV": 3.38}]}}, "states": [{"method": "HSE06", "charge": 2, "stable_for_fermi_levels_eV": [0.0, 1.76], "net_spin_μB": 0, "structure": "One H lies between the sites, with 1 N at 1.02 Å. One H lies between the sites, with 1 N at 1.02 Å. Those two atoms are 1.94 Å apart.", "energy_eV": {"HSE06": -34.674}, "of_which_Kumagai_Oba_correction_eV": 1.088, "nearest_atoms": ["H -0.97 0.00 0.00", "H 0.97 0.00 0.00", "N 1.83 0.46 0.30", "N -1.83 0.47 0.30", "Si 2.96 -0.78 -0.46", "Si -2.96 -0.78 -0.46", "Si -1.59 0.39 2.11", "Si 1.58 0.38 2.11", "Si -1.59 2.13 -0.46", "Si 1.58 2.13 -0.46", "O 0.00 0.05 2.18"], "next_state_found": {"method": "HSE06", "higher_by_eV": {"HSE06": 0.15}, "net_spin_μB": 0, "structure": "One H lies between the sites, with 1 N at 1.03 Å. One H lies between the sites, with 1 N at 1.03 Å. Those two atoms are 3.25 Å apart."}}, {"method": "HSE06", "charge": 1, "stable_for_fermi_levels_eV": null, "net_spin_μB": 1, "structure": "One H lies between the sites, with 1 N at 1.05 Å. One H lies between the sites, with 1 H at 1.52 Å, 2 O at 2.23 to 2.42 Å and 2 N at 2.46 to 2.55 Å. Those two atoms are 1.52 Å apart. Its largest moments, in μB, are 0.75 on H.", "energy_eV": {"HSE06": -31.121}, "of_which_Kumagai_Oba_correction_eV": 0.286}, {"method": "HSE06", "charge": 0, "stable_for_fermi_levels_eV": [1.76, 5.53], "net_spin_μB": 0, "structure": "One H lies between the sites, with 1 H at 0.73 Å, 3 O at 2.35 to 2.77 Å and 2 N at 2.54 to 2.55 Å. One H lies between the sites, with 1 H at 0.73 Å and 2 O at 2.10 to 2.46 Å. Those two atoms are 0.73 Å apart.", "energy_eV": {"HSE06": -31.148}, "of_which_Kumagai_Oba_correction_eV": 0, "nearest_atoms": ["H 0.00 0.00 0.37", "H 0.00 0.00 -0.37", "O 0.00 -1.04 -2.20", "O 0.00 2.35 0.35"]}, {"method": "HSE06", "charge": -1, "stable_for_fermi_levels_eV": null, "net_spin_μB": 1, "structure": "One H lies between the sites, with 2 Si at 1.72 to 1.75 Å. One H lies between the sites, with 2 O at 2.33 to 2.45 Å and 2 N at 2.49 Å. Those two atoms are 3.03 Å apart. Its largest moments, in μB, are 0.84 on H.", "energy_eV": {"HSE06": -23.328}, "of_which_Kumagai_Oba_correction_eV": 0.227}, {"method": "HSE06", "charge": -2, "stable_for_fermi_levels_eV": [5.53, 6.61], "net_spin_μB": 0, "structure": "One O lies between the sites, with 2 Si at 1.73 Å and 2 H at 2.17 to 2.18 Å. One H lies between the sites, with 2 Si at 1.63 to 1.64 Å. One H lies between the sites, with 2 Si at 1.75 to 1.76 Å and 1 H at 2.07 Å. A 2-fold site of O is empty, 1.08 Å from the O, 1.51 Å from the H and 1.19 Å from the H. Of the host's other atoms, these have drawn together: Si–Si from 3.14 to 2.35 Å.", "energy_eV": {"HSE06": -20.095}, "of_which_Kumagai_Oba_correction_eV": 0.985, "nearest_atoms": ["O 0.00 -0.02 1.22", "H 0.00 -1.11 -0.65", "H 0.00 0.96 -0.72", "Si -1.17 -0.15 -0.04", "Si 1.17 -0.14 -0.04", "O 0.00 -2.28 -2.50", "N -1.88 -0.32 -1.75", "N 1.88 -0.32 -1.75", "N 1.93 -1.66 0.67", "N -1.93 -1.67 0.67"], "next_state_found": {"method": "HSE06", "higher_by_eV": {"HSE06": 0.27}, "net_spin_μB": 0, "structure": "One H lies between the sites, with 1 Si at 1.52 Å. One H lies between the sites, with 1 Si at 1.52 Å. Those two atoms are 2.43 Å apart."}}], "search": {"charges_tried": [-4, -3, -2, -1, 0, 1, 2], "r2SCAN_relaxations_in_the_small_cell": 441, "r2SCAN_relaxations_in_the_main_cell": 54, "HSE06_relaxations": 13}, "host_crystal": {"lattice": "relaxed in r²SCAN", "primitive_cell_Å": ["0.0000 0.0000 4.8561", "4.4422 2.7507 0.0000", "-4.4422 2.7507 0.0000"], "atoms_Å": ["Si -2.8714 3.5795 4.8557", "Si 2.8714 1.9219 2.4276", "Si 2.8714 3.5795 4.8557", "Si -2.8714 1.9219 2.4276", "O 0.0000 1.1598 0.2482", "O 0.0000 4.3416 2.6763", "N -2.5025 3.4336 3.1812", "N 2.5025 2.0679 0.7531", "N 2.5025 3.4336 3.1812", "N -2.5025 2.0679 0.7531"], "static_permittivity_in_r2SCAN_xx_yy_zz": [5.3, 6.1, 6.4], "supercells": {"small": {"atoms": 80, "nearest_image_Å": 10.4}, "main": {"atoms": 160, "nearest_image_Å": 13.5, "matrix": [[-2, 2, 1], [-2, -2, -1], [0, -2, 1]], "k_point": [0.23, 0.27, -0.25]}, "large": {"atoms": 320, "nearest_image_Å": 17.2}}}, "notes_on_the_results": {"notes_with_values_in_HSE06_unless_they_name_another_method": ["H_i–H_i(-2) has more of the host's atoms off their sites than at +2, so its further carriers may be held by the rearranged host as much as by the defect.", "H_i(-3) has a state in which atoms of the host have left their sites to take the further electrons, which isn't counted. It would lie under the more positive charges for a Fermi level above 6.51 eV."]}, "run_times": ["search of many r²SCAN relaxations, four at a time, in the small cell, 9 runs (81 to 82 atoms): 658 to 3,246 s each on 16 vCPUs (AMD EPYC, Intel Xeon).", "r²SCAN relaxation, in the main cell, 55 runs: 28 to 288 s each on 8 vCPUs (AMD EPYC, Intel Xeon).", "HSE06 band edges, in the primitive cell (10 atoms): 25 s on 32 vCPUs (AMD EPYC).", "r²SCAN band edges, in the primitive cell, 2 runs (10 atoms): 5 to 22 s each on 32 vCPUs (AMD EPYC).", "HSE06 relaxation, in the main cell, 14 runs: 5 to 19 s each on one H100.", "HSE06 relaxation, in the main cell, which ended unfinished: 14 s on one H100.", "r²SCAN relaxation, in the large cell, 4 runs: 4 to 5 s each on one H100.", "PBE0 relaxation, in the main cell, 4 runs: 5 to 6 s each on one H100.", "PBE0 band edges, in the primitive cell (10 atoms): 18 s on 32 vCPUs (AMD EPYC)."]}